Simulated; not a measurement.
{"case": "Mo in place of Ni at the interface of NiSi₀.₅Ge₀.₅(10-1) on Si₀.₅Ge₀.₅(111)", "method": "The results below are calculated by density functional theory, and not measured. Each follows the name of its functional. The learned potential PET-MAD relaxed 57 starting structures. From its lowest and undistorted sites, r²SCAN in our DFT code (PAW, 500 eV, Gaussian smearing of 0.1 eV) relaxed 10 to 0.02 eV/Å on a shifted 3×3 k-mesh, and gave the listed sites' values on 6×5. The slab has a dipole correction. Its two ends are held, at the distance that PET-MAD's relaxation or else the clean cell gave, unless r²SCAN's stress across it was over 0.3 GPa and so reset that. HSE06, also in our DFT code, ran on the whole cell at r²SCAN's structures. Its value is its difference from r²SCAN on 3×3, added to r²SCAN's. Taking that on 2×2 instead moves the energies and shifts that are given by up to 0.03 eV. For 3 of HSE06's sites our DFT code warned that a state with a gap or unpaired electrons might lie lower, which wasn't pursued. Band edges are the bulk crystal's in the same functional, placed in the cell by the potential at its atoms. For the lower density, only each region's lowest site, and any undistorted rival of a distorted one, were relaxed again by r²SCAN in a wider cell, with spin where they had it and values on 3×3. The meshes leave a change of under about 0.03 eV between the densities unresolved. A site has spin only where a moment is given. Nothing has spin–orbit coupling.", "check_against_measurements": "This method failed its check against measurements: r²SCAN missed 14 segregation and partition energies at silicides and germanides by 0.46 eV (root mean square), against 0.28 eV for guessing zero, though nearly all of those rest on one study each and about half weren't at equilibrium. Its shifts at the lowest site missed 22 measured changes in the effective barrier, mostly at unknown densities of dopant, by 0.26 eV, against 0.29 eV for guessing no change, and had the right sign for only 11 of the 15 that were 0.1 eV or more. No measurement tested the segregation energy from the semiconductor's interior, which site is lowest, the barriers themselves, or any value in HSE06 or at the lower density.", "numerical_checks": "In 24 cases at contacts, r²SCAN single points in VASP came within 0.08 eV of our DFT code's for one segregation energy each and any shift, and a finer k-mesh moved those by up to 0.04 eV. A longer search found no lower site for that energy but for a form of Se in Si that only a dense sheet can take. A slab thinner by a fifth moved four dopants' energies at one contact by up to 0.07 eV from the semiconductor's interior and 0.13 eV from the metal's.", "limits": "This is one ordered interface at 0 K, with one dopant atom in each cell. It has no steps, dislocations, vacancies, clusters or second phases, which can dominate a real sample, and nothing tests whether so much of the dopant would dissolve.", "interface": "Calculated figures here are r²SCAN's, unless another method is named. NiSi₀.₅Ge₀.₅ (MnP type, with a = 5.21, b = 3.38 and c = 5.72 Å before straining) is laid with its (10-1) face on Si₀.₅Ge₀.₅(111), and its [1 0 1] direction along the semiconductor's [0 −1 1]. The semiconductor has r²SCAN's own lattice, and the contact is strained to fit it, by +1.4% along that direction and +0.5% across it. That leaves it under a mean tension of 2.2 GPa, which a relaxed film lacks. That stress lowers a dopant's energy inside the contact by about 0.07 eV for each 5 Å³ that it adds, and does the opposite for one that shrinks the crystal. This orientation was picked because it fits a small cell, and needn't be the one in which a real film grows. The SiGe is an ordered stand-in for the random alloy, in which every atom has two Si and two Ge neighbours. The contact's Si and Ge are ordered too. The Si₀.₅Ge₀.₅ ends in a plane of 2 Ge and 2 Si. The next plane has 2 Si and 2 Ge, and the one over it 4 Ni and 2 Ge. At the interface, 2 Si and 1 Ge lie off the contact's own sites, and are counted with it. The bonds from the semiconductor to the contact, up to 1.2 times the sum of the covalent radii, are 2 Ge–Ge of 2.40 to 2.42 Å and 2 Si–Si of 2.38 to 2.44 Å. The slab has 30 Å of the semiconductor under 16 Å of the contact. The contact's far face is held on the strained crystal's sites, and is bare. Hydrogen closes every bond of the semiconductor's far face. The learned potential PET-MAD searched over where each crystal ends and how the two lie, with single atoms of Ni and Si added or removed, and r²SCAN relaxed 10 of its lowest structures. The lowest of those was taken. Short anneals with that potential then found no lower arrangement of the same atoms. The search may have missed a lower structure, and kept only abrupt ones, so any mixing or further reaction of the two crystals is left out. The structure wasn't compared with a measured one.", "definitions": "The segregation energy is that of the cell with Mo on the lowest site found at the interface, less that with it on the lowest found in one side's interior, both in place of Ni. It is negative where the dopant prefers the interface, which reaches from about 3.2 Å under the boundary to 3.6 Å over it. The boundary is the height at which Si₀.₅Ge₀.₅, below, meets NiSi₀.₅Ge₀.₅. The energies in sites count from that lowest site at the interface. Every cell is neutral and has one dopant, so in an interior too the dopants form a sheet. Its carriers can pass to the other side, 1 to 2 nm away, so that reference isn't a bulk crystal's at a set Fermi level. The shift is the doped cell's barrier for electrons less the clean cell's, from the electrostatic potential at the deep atoms of each side, so that it includes any band bending in the first 1 to 2 nm. The barrier for holes changes by as much the other way. A barrier lies between the Fermi level and a band edge of bulk Si₀.₅Ge₀.₅, and is negative where the Fermi level is in that band. It wasn't tried in place of Si or Ge or as an interstitial, where it may lie lower.", "warnings": ["Some of these results are doubtful; see the notes after them."], "dopant_density_in_1e14_per_cm2": 1.88, "segregation_energy_eV": {"from the interior of NiSi₀.₅Ge₀.₅": {"r2SCAN": -0.85, "HSE06": -0.93}}, "electron_barrier_shift_eV": {"r2SCAN": 0.17, "HSE06": 0.18}, "lowest_site_at_the_interface": {"relaxed_in": "r2SCAN", "place": "the second atomic layer of NiSi₀.₅Ge₀.₅", "sort": "in place of Ni", "height_over_the_boundary_A": 2.2, "neighbours": "4 Si at 2.47 to 2.75 Å, 4 Ge at 2.54 to 2.72 Å and 2 Ni at 2.90 to 3.08 Å", "replaces_atom": 105, "moved_off_that_site_A": 0.4, "largest_move_of_another_atom_A": 0.8}, "barriers_eV": {"r2SCAN": {"clean": {"for electrons": 0.35, "for holes": 0.25}, "doped": {"for electrons": 0.52, "for holes": 0.08}}, "HSE06": {"clean": {"for electrons": 0.48, "for holes": 0.44}, "doped": {"for electrons": 0.66, "for holes": 0.26}}}, "at_a_lower_density_in_r2SCAN": {"dopant_density_in_1e14_per_cm2": 0.94, "segregation_energy_eV": {"from the interior of NiSi₀.₅Ge₀.₅": -0.95}, "electron_barrier_shift_eV": 0.11, "neighbours_at_the_interface": "4 Si at 2.49 to 2.88 Å, 4 Ge at 2.58 to 2.76 Å and 2 Ni at 2.90 to 3.07 Å"}, "sites": [{"relaxed_in": "r2SCAN", "place": "the second atomic layer of NiSi₀.₅Ge₀.₅", "sort": "in place of Ni", "height_over_the_boundary_A": 2.1, "neighbours": "6 Ge at 2.49 to 2.83 Å, 2 Si at 2.53 to 2.55 Å and 1 Ni at 2.93 Å", "replaces_atom": 92, "moved_off_that_site_A": 0.8, "largest_move_of_another_atom_A": 2.1, "counts_as_the_interface": true, "energy_eV": {"r2SCAN": 0.07, "HSE06": -0.01}, "electron_barrier_shift_eV": {"r2SCAN": 0.26, "HSE06": 0.32}}, {"relaxed_in": "r2SCAN", "place": "the second atomic layer of NiSi₀.₅Ge₀.₅", "sort": "in place of Ni", "height_over_the_boundary_A": 2.2, "neighbours": "5 Si at 2.44 to 2.59 Å, 3 Ge at 2.53 to 3.05 Å and 2 Ni at 2.82 to 2.94 Å", "replaces_atom": 91, "counts_as_the_interface": true, "energy_eV": {"r2SCAN": 0.17}, "electron_barrier_shift_eV": {"r2SCAN": 0.14}}, {"relaxed_in": "r2SCAN", "place": "the second atomic layer of NiSi₀.₅Ge₀.₅", "sort": "in place of Ni", "height_over_the_boundary_A": 2.2, "neighbours": "4 Si at 2.47 to 2.75 Å, 4 Ge at 2.54 to 2.72 Å and 2 Ni at 2.90 to 3.08 Å", "replaces_atom": 105, "moved_off_that_site_A": 0.4, "largest_move_of_another_atom_A": 0.8, "counts_as_the_interface": true, "energy_eV": {"r2SCAN": 0.0, "HSE06": 0.0}, "electron_barrier_shift_eV": {"r2SCAN": 0.17, "HSE06": 0.18}}, {"relaxed_in": "r2SCAN", "place": "the second atomic layer of NiSi₀.₅Ge₀.₅", "sort": "in place of Ni", "height_over_the_boundary_A": 2.3, "neighbours": "5 Si at 2.44 to 2.63 Å, 3 Ge at 2.49 to 2.89 Å and 2 Ni at 2.81 to 2.94 Å", "replaces_atom": 104, "counts_as_the_interface": true, "energy_eV": {"r2SCAN": 0.23}, "electron_barrier_shift_eV": {"r2SCAN": 0.16}}, {"relaxed_in": "r2SCAN", "place": "the interior of NiSi₀.₅Ge₀.₅", "sort": "in place of Ni", "height_over_the_boundary_A": 8.8, "neighbours": "3 Si at 2.37 to 2.48 Å, 3 Ge at 2.53 to 2.59 Å and 4 Ni at 2.68 to 2.84 Å", "replaces_atom": 116, "counts_as_the_interface": false, "energy_eV": {"r2SCAN": 0.85, "HSE06": 0.93}}, {"relaxed_in": "r2SCAN", "place": "the interior of NiSi₀.₅Ge₀.₅", "sort": "in place of Ni", "height_over_the_boundary_A": 8.8, "neighbours": "3 Ge at 2.40 to 2.50 Å, 3 Si at 2.47 to 2.49 Å and 4 Ni at 2.81 to 2.86 Å", "replaces_atom": 115, "counts_as_the_interface": false, "energy_eV": {"r2SCAN": 0.89}}], "change_in_an_electrons_potential_energy": {"about": "In r²SCAN, with the dopant on that lowest site: the median over the other atoms in slices of 4 Å, against the deep atoms of Si₀.₅Ge₀.₅.", "height_over_the_boundary_A": [-30, -26, -22, -18, -14, -10, -6, -2, 2, 6, 10, 14, 16], "eV": [0.0, 0.0, 0.0, 0.0, 0.0, 0.0, 0.01, 0.03, -0.07, -0.13, -0.16, -0.17, -0.18]}, "structures": {"about": "Cartesian positions in Å, both relaxed in r²SCAN. The doped one has the lowest site at the interface, and began from PET-MAD's relaxed structure. Atoms count from 1.", "cell": [[0.0, 6.7959, 0.0], [-7.8472, 0.0, 0.0], [0.0, 0.0, 61.7188]], "boundary_z": 38.8, "held_atoms": [1, 2, 3, 4, 13, 14, 15, 16, 25, 26, 27, 28, 126, 127, 128, 129, 130, 131, 132, 133, 145, 146, 147, 148, 149, 150, 151, 152], "clean": ["Si -3.906 2.321 8.062", "Ge -1.944 1.154 8.769", "Ge -1.944 5.625 8.037", "Si -3.906 4.532 8.863", "Si -3.904 4.570 11.219", "Ge -1.942 3.422 11.992", "Ge -1.942 1.106 11.210", "Si -3.903 6.789 12.037", "Si -3.902 0.033 14.403", "Ge -1.940 5.692 15.195", "Ge -1.940 3.374 14.430", "Si -3.901 2.250 15.237", "Si -7.829 2.321 8.062", "Ge -5.868 1.154 8.769", "Ge -5.868 5.625 8.037", "Si -7.829 4.532 8.863", "Si -7.827 4.570 11.219", "Ge -5.865 3.422 11.992", "Ge -5.865 1.106 11.210", "Si -7.827 6.789 12.037", "Si -7.825 0.033 14.403", "Ge -5.863 5.692 15.195", "Ge -5.864 3.374 14.430", "Si -7.825 2.250 15.237", "H -3.906 2.386 6.569", "H -1.944 5.560 6.500", "H -7.829 2.386 6.569", "H -5.867 5.560 6.500", "Si -3.900 2.293 17.605", "Ge -1.938 1.160 18.400", "Ge -1.938 5.640 17.634", "Si -3.900 4.512 18.438", "Si -3.898 4.554 20.808", "Ge -1.935 3.423 21.605", "Ge -1.936 1.108 20.837", "Si -3.897 6.775 21.639", "Si -3.896 0.022 24.008", "Ge -1.933 5.687 24.804", "Ge -1.933 3.370 24.044", "Si -3.894 2.240 24.847", "Si -3.891 2.283 27.218", "Ge -1.930 1.147 28.023", "Ge -1.931 5.635 27.240", "Si -3.897 4.510 28.033", "Si -3.898 4.558 30.398", "Ge -1.944 3.420 31.182", "Ge -1.926 1.091 30.467", "Si -3.894 6.763 31.275", "Si -3.888 0.005 33.658", "Ge -1.907 5.667 34.411", "Ge -1.955 3.369 33.606", "Si -3.898 2.238 34.457", "Si -7.823 2.293 17.605", "Ge -5.861 1.160 18.401", "Ge -5.861 5.640 17.634", "Si -7.823 4.512 18.437", "Si -7.821 4.554 20.807", "Ge -5.859 3.422 21.607", "Ge -5.859 1.108 20.838", "Si -7.821 6.775 21.637", "Si -7.820 0.023 24.006", "Ge -5.859 5.688 24.803", "Ge -5.857 3.370 24.046", "Si -7.819 2.240 24.847", "Si -7.817 2.281 27.219", "Ge -5.852 1.153 28.017", "Ge -5.859 5.638 27.238", "Si -7.817 4.505 28.041", "Si -7.816 4.548 30.409", "Ge -5.849 3.424 31.203", "Ge -5.847 1.101 30.457", "Si -7.800 6.758 31.264", "Si -7.788 0.004 33.639", "Ge -5.835 5.655 34.498", "Ge -5.850 3.370 33.639", "Si 0.010 2.257 34.374", "Si -3.887 2.290 36.835", "Ge -1.939 1.128 37.555", "Ge -1.864 5.598 36.844", "Si -3.779 4.477 37.743", "Si -3.250 4.398 40.062", "Ge -1.366 1.008 39.908", "Si -0.017 2.304 36.712", "Ge -5.905 1.178 37.484", "Ge -5.824 5.570 36.982", "Si -7.809 4.441 37.780", "Si -0.032 4.397 40.213", "Ge -6.777 1.083 39.715", "Ni -7.041 1.016 43.625", "Ni -2.861 2.677 43.672", "Ni -1.629 2.956 41.282", "Ni -5.666 0.993 41.605", "Si -1.393 1.013 42.777", "Ge -4.016 2.609 41.501", "Si -7.208 2.757 42.037", "Ge -4.613 1.006 43.746", "Ni -5.162 2.776 45.259", "Ni -1.363 1.008 45.104", "Si -4.884 1.009 46.758", "Ge -7.519 2.696 45.303", "Si -2.892 2.709 45.951", "Ni -6.908 4.399 43.721", "Ni -2.855 6.140 43.669", "Ni -1.629 5.855 41.274", "Ni -5.728 4.419 41.356", "Si -1.311 4.407 43.018", "Ge -4.003 6.200 41.497", "Si -7.222 6.054 42.050", "Ge -4.546 4.410 43.537", "Ni -5.162 6.037 45.263", "Ni -1.386 4.408 45.219", "Si -4.858 4.407 46.818", "Ge -7.516 6.117 45.295", "Si -2.891 6.105 45.949", "Ni -2.613 1.008 47.487", "Ni -6.414 2.699 47.554", "Ge -0.268 1.008 47.418", "Ni -6.165 1.009 51.337", "Ni -2.096 2.706 51.377", "Ni -0.865 2.705 49.052", "Ni -4.913 1.009 49.025", "Si -0.564 1.009 50.609", "Ge -3.216 2.701 49.153", "Si -6.453 2.704 49.809", "Ge -3.811 1.009 51.281", "Ni -1.909 1.009 55.179", "Ni -5.703 2.708 55.219", "Ni -4.457 2.708 52.899", "Ni -0.663 1.009 52.860", "Si -4.171 1.009 54.442", "Ge -6.812 2.708 52.979", "Si -2.195 2.708 53.636", "Ge -7.401 1.009 55.099", "Ni -2.597 4.407 47.527", "Ni -6.414 6.115 47.555", "Ge -0.247 4.408 47.432", "Ni -6.166 4.407 51.332", "Ni -2.096 6.108 51.377", "Ni -0.865 6.108 49.052", "Ni -4.912 4.407 49.046", "Si -0.570 4.407 50.609", "Ge -3.217 6.112 49.153", "Si -6.453 6.110 49.809", "Ge -3.807 4.407 51.290", "Ni -1.909 4.407 55.179", "Ni -5.703 6.106 55.219", "Ni -4.457 6.106 52.899", "Ni -0.663 4.407 52.860", "Si -4.171 4.407 54.442", "Ge -6.812 6.106 52.979", "Si -2.195 6.106 53.636", "Ge -7.401 4.407 55.099"], "doped": ["Si -3.906 2.321 8.026", "Ge -1.944 1.154 8.733", "Ge -1.944 5.625 8.001", "Si -3.906 4.532 8.826", "Si -3.900 4.575 11.183", "Ge -1.938 3.428 11.957", "Ge -1.938 1.111 11.175", "Si -3.899 6.795 12.002", "Si -3.895 0.043 14.369", "Ge -1.932 5.702 15.162", "Ge -1.932 3.384 14.396", "Si -3.894 2.261 15.204", "Si -7.829 2.321 8.026", "Ge -5.868 1.154 8.733", "Ge -5.868 5.625 8.001", "Si -7.829 4.532 8.826", "Si -7.824 4.575 11.183", "Ge -5.861 3.428 11.957", "Ge -5.862 1.111 11.175", "Si -7.823 6.795 12.002", "Si -7.818 0.043 14.369", "Ge -5.856 5.702 15.162", "Ge -5.856 3.384 14.396", "Si -7.817 2.260 15.204", "H -3.906 2.386 6.533", "H -1.944 5.560 6.464", "H -7.829 2.386 6.533", "H -5.867 5.560 6.464", "Si -3.889 2.307 17.572", "Ge -1.927 1.175 18.368", "Ge -1.927 5.654 17.602", "Si -3.888 4.527 18.406", "Si -3.883 4.573 20.777", "Ge -1.921 3.442 21.575", "Ge -1.921 1.127 20.806", "Si -3.882 6.794 21.608", "Si -3.877 0.046 23.978", "Ge -1.914 5.711 24.776", "Ge -1.915 3.394 24.015", "Si -3.875 2.264 24.819", "Si -3.869 2.310 27.191", "Ge -1.909 1.174 28.000", "Ge -1.908 5.663 27.213", "Si -3.874 4.539 28.005", "Si -3.872 4.590 30.369", "Ge -1.912 3.456 31.150", "Ge -1.903 1.121 30.446", "Si -3.878 6.795 31.246", "Si -3.879 0.042 33.629", "Ge -1.896 5.714 34.365", "Ge -1.913 3.411 33.572", "Si -3.847 2.277 34.419", "Si -7.812 2.307 17.573", "Ge -5.850 1.175 18.369", "Ge -5.850 5.655 17.602", "Si -7.811 4.527 18.406", "Si -7.806 4.573 20.777", "Ge -5.844 3.442 21.578", "Ge -5.844 1.127 20.807", "Si -7.806 6.795 21.607", "Si -7.802 0.046 23.976", "Ge -5.840 5.713 24.774", "Ge -5.839 3.394 24.018", "Si -7.802 2.263 24.818", "Si -7.798 2.309 27.191", "Ge -5.832 1.183 27.990", "Ge -5.835 5.667 27.209", "Si -7.792 4.534 28.011", "Si -7.785 4.580 30.379", "Ge -5.820 3.461 31.186", "Ge -5.826 1.138 30.431", "Si -7.773 6.788 31.239", "Si -7.758 0.034 33.616", "Ge -5.814 5.694 34.519", "Ge -5.810 3.415 33.626", "Si 0.050 2.289 34.336", "Si -3.826 2.309 36.793", "Ge -1.873 1.159 37.557", "Ge -1.882 5.653 36.793", "Si -3.755 4.482 37.733", "Si -3.189 4.362 40.053", "Ge -1.134 1.103 39.905", "Si 0.038 2.314 36.670", "Ge -5.828 1.215 37.481", "Ge -5.818 5.601 37.034", "Si -7.860 4.470 37.710", "Si -0.242 4.322 40.111", "Ge -6.564 1.919 39.656", "Ni -7.073 0.845 43.618", "Ni -2.864 2.667 43.714", "Ni -1.671 2.938 41.337", "Ni -5.719 1.088 41.593", "Si -1.412 0.982 42.786", "Ge -3.884 2.446 41.502", "Si -7.361 2.716 42.278", "Ge -4.656 0.994 43.749", "Ni -5.108 2.808 45.255", "Ni -1.359 1.022 45.127", "Si -4.873 1.002 46.735", "Ge -7.465 2.696 45.224", "Si -2.869 2.708 45.979", "Ni -6.950 4.535 43.644", "Ni -2.887 6.152 43.684", "Ni -1.675 5.920 41.237", "Mo -5.746 4.116 41.038", "Si -1.389 4.472 43.005", "Ge -4.074 6.199 41.438", "Si -7.240 6.053 41.833", "Ge -4.579 4.390 43.423", "Ni -5.155 6.003 45.226", "Ni -1.365 4.379 45.208", "Si -4.841 4.412 46.827", "Ge -7.528 6.090 45.358", "Si -2.882 6.095 45.948", "Ni -2.604 0.996 47.491", "Ni -6.396 2.687 47.541", "Ge -0.259 1.014 47.399", "Ni -6.160 1.008 51.333", "Ni -2.094 2.708 51.373", "Ni -0.862 2.698 49.055", "Ni -4.909 1.002 49.011", "Si -0.561 1.007 50.610", "Ge -3.215 2.696 49.151", "Si -6.444 2.700 49.798", "Ge -3.808 1.007 51.284", "Ni -1.909 1.009 55.179", "Ni -5.703 2.708 55.219", "Ni -4.457 2.708 52.899", "Ni -0.663 1.009 52.860", "Si -4.171 1.009 54.442", "Ge -6.812 2.708 52.979", "Si -2.195 2.708 53.637", "Ge -7.401 1.009 55.100", "Ni -2.584 4.410 47.535", "Ni -6.396 6.116 47.551", "Ge -0.234 4.393 47.433", "Ni -6.162 4.404 51.329", "Ni -2.094 6.104 51.377", "Ni -0.859 6.110 49.054", "Ni -4.909 4.407 49.051", "Si -0.564 4.405 50.605", "Ge -3.211 6.110 49.157", "Si -6.450 6.109 49.806", "Ge -3.805 4.407 51.293", "Ni -1.909 4.407 55.179", "Ni -5.703 6.106 55.219", "Ni -4.457 6.106 52.899", "Ni -0.663 4.407 52.860", "Si -4.171 4.407 54.442", "Ge -6.812 6.106 52.979", "Si -2.195 6.106 53.637", "Ge -7.401 4.407 55.100"]}, "notes_on_the_results": {"warnings": ["On some of the other sites r²SCAN's Fermi level reaches a band edge, which limits their shifts."]}, "run_times": ["r²SCAN relaxation in our DFT code, 16 runs (152 atoms): 336 to 1,067 s each on 16 vCPUs (AMD EPYC).", "search of the dopant's sites with the learned potential PET-MAD (152 atoms): 237 s on 16 vCPUs (AMD EPYC).", "r²SCAN single point in our DFT code, 15 runs (152 atoms): 86 to 470 s each on 16 vCPUs (AMD EPYC).", "HSE06 single point in our DFT code, 4 runs (152 atoms): 315 to 688 s each on 60 vCPUs (Intel Xeon).", "HSE06 single point in our DFT code, 4 runs (152 atoms): 175 to 244 s each on 32 vCPUs (AMD EPYC).", "r²SCAN relaxation in our DFT code, 4 runs (304 atoms): 370 to 608 s each on 32 vCPUs (AMD EPYC).", "r²SCAN single point in our DFT code, 4 runs (304 atoms): 423 to 621 s each on 32 vCPUs (AMD EPYC).", "r²SCAN band edges of a bulk crystal in our DFT code, 2 runs (4 atoms): 8 to 9 s each on 16 vCPUs (AMD EPYC).", "HSE06 band edges of a bulk crystal in our DFT code (4 atoms): 20 s on 16 vCPUs (AMD EPYC)."]}